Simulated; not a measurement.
{"formula": "Cs4CeAc3S8", "space_group": "R-3m", "property": "effective masses", "method": {"name": "r²SCAN+rVV10 without spin–orbit coupling or phonons, as the bare bands' conductivity masses, averaged over each edge's carriers at 300 K", "program": "The DFT code and BoltzTraP2 26.3.1"}, "notes": ["A carrier's mass is the harmonic mean over directions.", "The distance to the next band is the least at one k-point, among the states within 0.1 eV of the edge.", "A density-of-states mass is that of one band with both spins which would hold as many carriers.", "Spin–orbit coupling on its heavy atoms can change the masses markedly.", "The moments are held in their order, which a real crystal may have lost at 300 K. Another order, even of nearly the same energy, can halve or double a heavy mass.", "Values are capped at 50 mₑ. A heavier mass is only rough, and the interpolation's noise can make it far too light.", "The calculated cell is nearly 4 copies of a smaller one. That folds the bands, so the next band can be the same one, brought from another wavevector.", "The remaining notes are on the crystal's structure and ground state.", "r²SCAN leaves the 4f electron of trivalent Ce at the Fermi level, which can make an insulator a metal. A partly filled 4f shell has several states in r²SCAN, and a calculation can end in one that is up to 0.1 eV per atom above the lowest.", "r²SCAN+rVV10 can choose the wrong magnetic order, or give one to a crystal that really has none."], "caution": "Some of these results are doubtful; see the notes after them.", "structure": {"cell": {"a": 8.811, "c": 24.151}, "sites": [["Cs", "3a", 0, 0, 0], ["Cs", "9e", 0.5, 0, 0], ["Ce", "3b", 0, 0, 0.5], ["Ac", "9d", 0.5, 0, 0.5], ["S", "6c", 0, 0, 0.2321], ["S", "18h", 0.1621, 0.8379, 0.5639]], "relaxed_in": "r²SCAN+rVV10", "starting_structure": "a calculated one from the Alexandria database"}, "values": {"electron_mass_mₑ": 1.4, "electron_masses_by_direction_mₑ": {"in the ab plane": 1.4, "along c": 1.4}, "electron_density_of_states_mass_mₑ": 1.4, "effective_density_of_conduction_states_at_300_K_per_cm3": 4.2e+19, "distance_to_the_next_conduction_band_of_its_spin_eV": 0.0, "distance_to_the_conduction_bottom_of_the_other_spin_eV": 0.04, "hole_mass_mₑ": "over 50", "hole_masses_by_direction_mₑ": {"in the ab plane": "over 50", "along c": "over 50"}, "hole_density_of_states_mass_mₑ": 15, "effective_density_of_valence_states_at_300_K_per_cm3": 1.5e+21, "distance_to_the_next_valence_band_of_its_spin_eV": 1.9, "distance_to_the_valence_top_of_the_other_spin_eV": 1.92}, "ground_state": {"method": "r²SCAN+rVV10", "program": "dft", "energy_above_hull_meV_per_atom": 6, "magnetic_order": "ferromagnetic", "kind_of_order_is_decided_in_this_method": false}, "notes_on_the_results": {"notes": ["Holes: 3400 mₑ in the ab plane and 1900 along c, with a harmonic mean of 2700. Their density-of-states mass, that of one band with both spins which would hold as many carriers as all their valleys do, is 15.2 mₑ. At the edge's own wavevector, the next band of its spin lies 1.94 eV lower. Among the states within 0.1 eV of the edge, that vertical distance falls to about 1.90 eV. The other spin's edge lies about 1.92 eV lower.", "The gap of these bands, 0.96 eV, is well under HSE06's, 3.18, so their edges may be other states than the real ones, or have other shapes.", "The conduction band may be cerium's 4f, which r²SCAN misplaces.", "The remaining notes are on the crystal's structure and ground state.", "The magnetic order is undecided, since the lowest states are too close to rank with confidence. The spins lie 8.8 Å or more apart and hardly couple, so they would be paramagnetic at all but the lowest temperatures.", "Beside the open 4f shell of trivalent Ce, the gap in r²SCAN+rVV10 usually opens at the 4f levels, and one of this size was typically a third of HSE06's in our tests."], "on_the_method": {"known_error": "We have no test on magnets or on bands as narrow as its holes', whose masses depend strongly on the functional, and whose real carriers often hop as small polarons."}}, "run_times": {"this_property": ["r²SCAN+rVV10 single point with band energies, 6 runs (16 atoms, 128 k-points, spin-polarised): from 32 s (bands at 17 k-points) to 4.0 min (bands at 320 k-points) on 16 vCPUs, summing to 12 min.", "BoltzTraP2, band interpolation and Boltzmann transport (16 atoms, 10 bands, 272 irreducible k-points): 8 s on 4 vCPUs (AMD EPYC).", "Together these used 3.3 vCPU-hours."]}}